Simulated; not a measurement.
{"material": "NbC on F-terminated diamond(110)", "family": "contacts to diamond", "design": {"semiconductor": "diamond", "face": "(110)", "contact": "NbC", "termination": "F"}, "name": "NbC on F-terminated diamond(110)", "semiconductor": "diamond", "semiconductor_face": "(110)", "contact": "NbC", "contact_structure": "rock salt", "contact_space_group": "Fm-3m", "spin": "none, so any magnetic order is left out", "terminating_element": "F", "segregated_element": null, "method": "Periodic cells of alternating semiconductor and contact, each with two interfaces and its own orientation of the contact, which takes the strain. The learned potential PET-MAD chose each cell's endings and arrangement. Our DFT code then relaxed all but the semiconductor's middle in r²SCAN (PAW, 480 eV). That build's own runs of the bulk crystals set its energies and levels against tables of the crystals' lattices, energies of formation and HSE06 band edges. Those tables and the comparison with measurements were made beforehand, with older builds of our DFT code. A barrier joins r²SCAN's Fermi level to the bulk's HSE06 band edges through the electrostatic potential in that middle, with spin–orbit coupling in the valence edge. It and the interface energy are means of the cell's two interfaces. The interface energy is against the bulk semiconductor and the strained contact, whose strain energy is the learned potential's, at the chemical potentials given, which are in the middle of any range that is left free, and against the pure element for any added atoms. That with no reservoir has each cell at the potentials that favour it least, of those that the two crystals allow. A relaxation has settled once its forces are under 0.12 eV/Å and the next step promises under 0.03 eV, or once they are under 0.35 eV/Å and two steps have gained under 0.03 eV.", "check_against_measurements": {"summary": "This method failed its comparison with measurements on such contacts. Against published hole barriers of 38 contacts on bare or terminated diamond, it was 0.62 eV off (root mean square), and 0.31 eV too high on average. The difference between two contacts or terminations was 0.66 eV off, which ties with the 0.67 eV of predicting none. Compounds and interface energies are unchecked. That comparison came before terminated faces were made to keep their order, and a rerun of most of those cases was no better. The calculated gap is 5.30 eV, against a measured 5.47 (as quoted by Baumann and Nemanich, Journal of Applied Physics 83, 2072, 1998). So these values are this method's, and aren't known to be a real contact's.", "properties": {}}, "notes": ["the interface energy includes the added atoms' binding, against their own gas or crystal, so it can be negative", "every interface is clean and at 0 K; the search lets the outer 3 to 4 Å of each crystal mix, which for a reactive metal can take up most or all of the contact, as that may be only 11 Å thick", "the search is short and can miss the lowest arrangement, and the barriers have no image lowering or band bending", "the k-mesh is shifted to leave out the zone's centre, so states at a band's very edge aren't sampled; a negative barrier means that the Fermi level lies in the band, and its size is rough", "VASP supplied the band edges' small steps from the k-mesh to the true extrema, and the spin–orbit shift", "each face has one terminating atom for each of its outer atoms, and the search favoured arrangements that keep that layer on it under the contact"], "caution": "Some of these results are doubtful; see the notes after them.", "electron_barrier_eV": 0.29, "hole_barrier_eV": 5.01, "hse06_band_gap_eV": 5.3, "interface_energy_J_per_m2": -2.68, "interface_energy_with_no_reservoir_J_per_m2": -2.68, "values_are": "means over the cells", "cells_without_a_result": 0, "barrier_standard_error_eV": 0.16, "barrier_standard_error_is": "from the 0.23 eV by which such a contact's cells usually scatter", "chemical_potentials_against_the_elements_eV": {"C": 0.0, "Nb": -1.39}, "cells": [{"contact_face": "(100)", "contact_strains_percent": [6.6, 0.5], "area_angstrom2": 53.8, "formula": "C210F24Nb30", "electron_barrier_eV": 0.3, "hole_barrier_eV": 5.0, "interface_energy_J_per_m2": -2.95, "k_mesh": [4, 4, 1], "largest_force_eV_per_angstrom": 0.338, "relaxation_settled": true, "thickest_mixed_layer_angstrom": 0.0, "contact_atoms": 60, "contact_atoms_over_3.6_angstrom_from_the_semiconductors": 60, "structure_from_the_learned_potential": {"lattice_angstrom": [[0.0, 7.121, 0.0], [-7.553, 0.0, 0.0], [3.008, -1.629, 36.717]], "species": ["C", "C", "C", "C", "C", "Nb", "Nb", "Nb", "Nb", "Nb", "Nb", "Nb", "Nb", "Nb", "Nb", "C", "C", "C", "C", "C", "F", "F", "F", "F", "F", "F", "F", "F", "F", "F", "F", "F", "C", "C", "C", "C", "C", "C", "C", "C", "C", "C", "C", "C", "C", "C", "C", "C", "C", "C", "C", "C", "C", "C", "C", "C", "C", "C", "C", "C", "C", "C", "C", "C", "C", "C", "C", "C", "C", "C", "C", "C", "C", "C", "C", "C", "C", "C", "C", "C", "C", "C", "C", "C", "C", "C", "C", "C", "C", "C", "C", "C", "C", "C", "C", "C", "C", "C", "C", "C", "C", "C", "C", "C", "C", "C", "C", "C", "C", "C", "C", "C", "C", "C", "C", "C", "C", "C", "C", "C", "C", "C", "C", "C", "C", "C", "C", "C", "C", "C", "C", "C", "C", "C", "C", "C", "C", "C", "C", "C", "C", "C", "C", "C", "C", "C", "C", "C", "C", "C", "C", "C", "C", "C", "C", "C", "C", "C", "C", "C", "C", "C", "C", "C", "C", "C", "C", "C", "C", "C", "C", "C", "C", "C", "C", "C", "C", "C", "C", "C", "C", "C", "C", "C", "C", "C", "C", "C", "C", "C", "C", "C", "C", "C", "C", "C", "C", "C", "C", "C", "C", "C", "C", "C", "C", "C", "C", "C", "C", "C", "C", "C", "F", "F", "F", "F", "F", "F", "F", "F", "F", "F", "F", "F", "C", "C", "C", "C", "C", "Nb", "Nb", "Nb", "Nb", "Nb", "Nb", "Nb", "Nb", "Nb", "Nb", "C", "C", "C", "C", "C", "Nb", "Nb", "Nb", "Nb", "Nb", "C", "C", "C", "C", "C", "Nb", "Nb", "Nb", "Nb", "Nb", "C", "C", "C", "C", "C"], "cartesian_positions_angstrom": [[-3.57, 0.232, -15.637], [-2.057, 4.511, -15.637], [-6.589, 5.931, -15.626], [-0.555, 1.663, -15.629], [-5.075, 3.08, -15.627], [-2.816, 2.375, -15.702], [-1.291, 6.648, -15.694], [-7.332, 3.794, -15.686], [-5.848, 0.953, -15.685], [-4.333, 5.218, -15.698], [-3.569, 0.228, -13.597], [-2.065, 4.519, -13.597], [-6.584, 5.929, -13.58], [-0.593, 1.676, -13.583], [-5.045, 3.074, -13.58], [-4.316, 5.214, -13.428], [-1.307, 6.648, -13.431], [-5.811, 0.939, -13.43], [-7.348, 3.798, -13.429], [-2.81, 2.37, -13.427], [-5.036, 3.146, -10.668], [-0.008, 6.702, -10.643], [-3.762, 1.301, -10.638], [-1.257, 1.288, -10.639], [-1.252, 4.876, -10.646], [-6.287, 4.859, -10.642], [-3.788, 4.853, -10.613], [-7.542, 3.151, -10.625], [-5.022, 6.706, -10.629], [-2.508, 3.15, -10.631], [-6.292, 1.309, -10.634], [-2.514, 6.717, -10.64], [-3.774, 1.812, -9.38], [0.006, 6.203, -9.38], [-5.031, 2.648, -9.39], [-1.257, 5.372, -9.377], [-1.257, 1.803, -9.376], [-2.512, 2.642, -9.376], [-7.552, 2.639, -9.369], [-6.289, 5.369, -9.382], [-5.029, 6.2, -9.369], [-3.769, 5.368, -9.365], [-6.29, 1.812, -9.373], [-2.515, 6.209, -9.378], [-1.25, 0.877, -8.178], [0.004, 0.016, -8.18], [-2.511, 3.578, -8.176], [-3.777, 0.879, -8.18], [-5.026, 3.578, -8.187], [-1.254, 4.44, -8.18], [-0.001, 3.572, -8.176], [-5.029, 0.017, -8.176], [-6.289, 4.436, -8.185], [-2.513, 0.019, -8.179], [-6.286, 0.876, -8.178], [-3.771, 4.44, -8.175], [-3.771, 1.785, -6.922], [-7.551, 6.231, -6.922], [0.003, 2.668, -6.919], [-5.032, 2.672, -6.925], [-6.292, 5.342, -6.923], [-1.254, 1.782, -6.918], [-3.773, 5.341, -6.919], [-2.512, 2.669, -6.919], [-5.031, 6.229, -6.92], [-6.291, 1.783, -6.923], [-1.258, 5.343, -6.924], [-2.515, 6.231, -6.92], [0.004, 3.561, -5.666], [-5.032, 0.001, -5.664], [-6.291, 4.449, -5.667], [-6.293, 0.889, -5.668], [-2.514, 0.001, -5.665], [-1.256, 0.891, -5.664], [-3.774, 0.89, -5.666], [-3.773, 4.452, -5.664], [-2.513, 3.562, -5.664], [0.001, 0.002, -5.664], [-5.031, 3.564, -5.666], [-1.254, 4.453, -5.667], [-0.002, 2.669, -4.409], [-2.517, 6.23, -4.406], [-2.515, 2.667, -4.406], [-5.034, 6.228, -4.408], [-6.294, 1.785, -4.409], [-3.775, 5.345, -4.407], [-1.258, 1.781, -4.406], [-6.294, 5.346, -4.409], [0.0, 6.231, -4.408], [-3.776, 1.784, -4.408], [-1.257, 5.344, -4.407], [-5.034, 2.67, -4.411], [0.0, 0.0, -3.147], [-1.259, 4.451, -3.147], [0.0, 3.561, -3.147], [-1.259, 0.89, -3.147], [-5.036, 0.0, -3.147], [-6.294, 4.451, -3.147], [-5.036, 3.561, -3.147], [-6.294, 0.89, -3.147], [-2.518, 0.0, -3.147], [-3.777, 4.451, -3.147], [-2.518, 3.561, -3.147], [-3.777, 0.89, -3.147], [-6.294, 1.78, -1.888], [0.0, 6.231, -1.888], [-6.294, 5.341, -1.888], [0.0, 2.67, -1.888], [-3.777, 1.78, -1.888], [-5.036, 6.231, -1.888], [-3.777, 5.341, -1.888], [-5.036, 2.67, -1.888], [-1.259, 1.78, -1.888], [-2.518, 6.231, -1.888], [-1.259, 5.341, -1.888], [-2.518, 2.67, -1.888], [-5.036, 3.561, -0.629], [-6.294, 0.89, -0.629], [-5.036, 0.0, -0.629], [-6.294, 4.451, -0.629], [-2.518, 3.561, -0.629], [-3.777, 0.89, -0.629], [-2.518, 0.0, -0.629], [-3.777, 4.451, -0.629], [0.0, 3.561, -0.629], [-1.259, 0.89, -0.629], [0.0, 0.0, -0.629], [-1.259, 4.451, -0.629], [-3.777, 5.341, 0.629], [-5.036, 2.67, 0.629], [-3.777, 1.78, 0.629], [-5.036, 6.231, 0.629], [-1.259, 5.341, 0.629], [-2.518, 2.67, 0.629], [-1.259, 1.78, 0.629], [-2.518, 6.231, 0.629], [-6.294, 5.341, 0.629], [-7.553, 2.67, 0.629], [-6.294, 1.78, 0.629], [-7.553, 6.231, 0.629], [-2.518, 0.0, 1.888], [-3.777, 4.451, 1.888], [-2.518, 3.561, 1.888], [-3.777, 0.89, 1.888], [0.0, 0.0, 1.888], [-1.259, 4.451, 1.888], [0.0, 3.561, 1.888], [-1.259, 0.89, 1.888], [-5.036, 0.0, 1.888], [-6.294, 4.451, 1.888], [-5.036, 3.561, 1.888], [-6.294, 0.89, 1.888], [-1.259, 1.78, 3.147], [-2.518, 6.231, 3.147], [-1.259, 5.341, 3.147], [-2.518, 2.67, 3.147], [-6.294, 1.78, 3.147], [-7.553, 6.231, 3.147], [-6.294, 5.341, 3.147], [-7.553, 2.67, 3.147], [-3.777, 1.78, 3.147], [-5.036, 6.231, 3.147], [-3.777, 5.341, 3.147], [-5.036, 2.67, 3.147], [-2.519, 3.561, 4.402], [-1.256, 0.891, 4.405], [-7.553, 7.119, 4.41], [-5.038, 3.562, 4.411], [-6.292, 0.886, 4.41], [-1.266, 4.449, 4.41], [-2.517, 0.009, 4.409], [-3.774, 4.448, 4.41], [-0.001, 3.564, 4.412], [-6.297, 4.454, 4.414], [-5.035, 0.002, 4.411], [-3.779, 0.886, 4.409], [-2.515, 2.668, 5.658], [-6.294, 1.782, 5.666], [-3.78, 5.341, 5.664], [-5.037, 6.232, 5.666], [-5.036, 2.671, 5.673], [-1.254, 1.781, 5.664], [-1.257, 5.341, 5.668], [-7.551, 6.231, 5.672], [-7.552, 2.672, 5.671], [-2.517, 6.236, 5.67], [-6.293, 5.343, 5.674], [-3.775, 1.78, 5.67], [-6.296, 0.874, 6.927], [-2.516, 3.578, 6.921], [-3.774, 4.437, 6.921], [-1.26, 0.88, 6.924], [-5.036, 0.017, 6.92], [-6.292, 4.434, 6.93], [-1.256, 4.436, 6.928], [-0.002, 0.011, 6.93], [-5.034, 3.574, 6.933], [-3.779, 0.874, 6.929], [-7.549, 3.578, 6.929], [-2.519, 0.02, 6.939], [-5.033, 6.201, 8.11], [-1.253, 1.814, 8.113], [-2.513, 2.639, 8.116], [-3.772, 5.372, 8.109], [-6.296, 1.81, 8.118], [-6.293, 5.365, 8.132], [-3.776, 1.805, 8.126], [-2.517, 6.204, 8.134], [-7.551, 2.646, 8.121], [-5.033, 2.635, 8.126], [-1.261, 5.365, 8.129], [-7.553, 6.2, 8.13], [-5.023, 6.72, 9.363], [-1.26, 1.287, 9.356], [-2.509, 3.158, 9.374], [-3.768, 4.857, 9.366], [-1.265, 4.853, 9.381], [-6.292, 1.297, 9.382], [-5.054, 3.13, 9.397], [-6.28, 4.84, 9.403], [0.016, 3.153, 9.381], [-3.764, 1.308, 9.395], [0.002, 6.708, 9.387], [-2.51, 6.711, 9.408], [-2.064, 1.452, 12.154], [-5.102, 7.158, 12.156], [-3.568, 4.301, 12.156], [-6.608, 2.887, 12.155], [-0.558, 5.729, 12.156], [-4.33, 2.174, 12.302], [-2.791, 6.43, 12.306], [-5.885, 5.038, 12.309], [-1.306, 3.59, 12.323], [-7.358, 0.752, 12.324], [-3.595, 4.31, 14.41], [-5.077, 7.152, 14.41], [-2.086, 1.455, 14.418], [-6.587, 2.883, 14.417], [-0.566, 5.732, 14.427], [-4.337, 2.169, 14.353], [-2.823, 6.438, 14.356], [-5.855, 5.022, 14.357], [-1.316, 3.589, 14.364], [-7.358, 0.747, 14.364], [-2.828, 6.444, 16.6], [-1.315, 3.593, 16.602], [-7.358, 0.749, 16.601], [-5.846, 5.02, 16.6], [-4.339, 2.171, 16.6], [-6.604, 2.881, 16.628], [-5.094, 7.154, 16.627], [-3.581, 4.303, 16.628], [-2.072, 1.455, 16.63], [-0.562, 5.728, 16.632], [-3.583, 4.307, 18.846], [-2.073, 1.457, 18.846], [-0.56, 5.73, 18.843], [-6.604, 2.885, 18.843], [-5.09, 7.155, 18.846], [-7.358, 0.742, 18.813], [-5.848, 5.015, 18.815], [-4.338, 2.167, 18.817], [-2.826, 6.437, 18.819], [-1.317, 3.59, 18.815]]}, "structure_relaxed_in_r2scan": {"lattice_angstrom": [[0.0, 7.121, 0.0], [-7.553, 0.0, 0.0], [3.014, -1.625, 37.756]], "species": ["C", "C", "C", "C", "C", "Nb", "Nb", "Nb", "Nb", "Nb", "Nb", "Nb", "Nb", "Nb", "Nb", "C", "C", "C", "C", "C", "F", "F", "F", "F", "F", "F", "F", "F", "F", "F", "F", "F", "C", "C", "C", "C", "C", "C", "C", "C", "C", "C", "C", "C", "C", "C", "C", "C", "C", "C", "C", "C", "C", "C", "C", "C", "C", "C", "C", "C", "C", "C", "C", "C", "C", "C", "C", "C", "C", "C", "C", "C", "C", "C", "C", "C", "C", "C", "C", "C", "C", "C", "C", "C", "C", "C", "C", "C", "C", "C", "C", "C", "C", "C", "C", "C", "C", "C", "C", "C", "C", "C", "C", "C", "C", "C", "C", "C", "C", "C", "C", "C", "C", "C", "C", "C", "C", "C", "C", "C", "C", "C", "C", "C", "C", "C", "C", "C", "C", "C", "C", "C", "C", "C", "C", "C", "C", "C", "C", "C", "C", "C", "C", "C", "C", "C", "C", "C", "C", "C", "C", "C", "C", "C", "C", "C", "C", "C", "C", "C", "C", "C", "C", "C", "C", "C", "C", "C", "C", "C", "C", "C", "C", "C", "C", "C", "C", "C", "C", "C", "C", "C", "C", "C", "C", "C", "C", "C", "C", "C", "C", "C", "C", "C", "C", "C", "C", "C", "C", "C", "C", "C", "C", "C", "C", "C", "C", "C", "C", "C", "C", "C", "F", "F", "F", "F", "F", "F", "F", "F", "F", "F", "F", "F", "C", "C", "C", "C", "C", "Nb", "Nb", "Nb", "Nb", "Nb", "Nb", "Nb", "Nb", "Nb", "Nb", "C", "C", "C", "C", "C", "Nb", "Nb", "Nb", "Nb", "Nb", "C", "C", "C", "C", "C", "Nb", "Nb", "Nb", "Nb", "Nb", "C", "C", "C", "C", "C"], "cartesian_positions_angstrom": [[-3.572, 0.235, -16.169], [-2.064, 4.508, -16.169], [-6.594, 5.932, -16.17], [-0.554, 1.66, -16.169], [-5.082, 3.083, -16.17], [-2.817, 2.373, -16.237], [-1.287, 6.638, -16.232], [-7.339, 3.792, -16.231], [-5.853, 0.953, -16.233], [-4.349, 5.225, -16.237], [-3.572, 0.235, -14.127], [-2.061, 4.508, -14.127], [-6.593, 5.933, -14.122], [-0.55, 1.659, -14.123], [-5.088, 3.083, -14.124], [-4.327, 5.221, -13.981], [-1.311, 6.646, -13.979], [-5.84, 0.947, -13.974], [-7.351, 3.796, -13.973], [-2.819, 2.371, -13.984], [-5.029, 3.147, -10.623], [-0.001, 6.719, -10.621], [-3.778, 1.299, -10.625], [-1.259, 1.299, -10.627], [-1.265, 4.87, -10.627], [-6.298, 4.879, -10.627], [-3.782, 4.869, -10.625], [-7.551, 3.144, -10.621], [-5.031, 6.717, -10.621], [-2.513, 3.154, -10.619], [-6.298, 1.301, -10.624], [-2.516, 6.718, -10.621], [-3.775, 1.806, -9.381], [-0.002, 6.206, -9.38], [-5.034, 2.64, -9.377], [-1.261, 5.371, -9.38], [-1.259, 1.806, -9.381], [-2.516, 2.643, -9.378], [-7.553, 2.64, -9.377], [-6.295, 5.373, -9.378], [-5.035, 6.207, -9.378], [-3.777, 5.37, -9.379], [-6.294, 1.806, -9.38], [-2.519, 6.207, -9.379], [-1.259, 0.877, -8.182], [-0.0, 0.013, -8.18], [-2.518, 3.574, -8.181], [-3.777, 0.877, -8.181], [-5.035, 3.574, -8.182], [-1.259, 4.438, -8.182], [-0.0, 3.572, -8.181], [-5.036, 0.012, -8.179], [-6.295, 4.438, -8.182], [-2.518, 0.013, -8.18], [-6.294, 0.877, -8.18], [-3.776, 4.439, -8.181], [-3.776, 1.781, -6.923], [-7.554, 6.23, -6.923], [0.0, 2.67, -6.923], [-5.035, 2.67, -6.924], [-6.295, 5.341, -6.923], [-1.259, 1.781, -6.923], [-3.776, 5.341, -6.923], [-2.517, 2.67, -6.923], [-5.036, 6.23, -6.922], [-6.294, 1.781, -6.923], [-1.259, 5.341, -6.924], [-2.518, 6.231, -6.922], [0.0, 3.56, -5.665], [-5.035, -0.0, -5.664], [-6.294, 4.451, -5.665], [-6.294, 0.89, -5.664], [-2.518, -0.0, -5.664], [-1.259, 0.89, -5.665], [-3.776, 0.891, -5.665], [-3.777, 4.451, -5.664], [-2.518, 3.56, -5.665], [-0.0, -0.0, -5.664], [-5.035, 3.56, -5.665], [-1.259, 4.451, -5.665], [0.0, 2.671, -4.406], [-2.518, 6.231, -4.406], [-2.518, 2.671, -4.406], [-5.036, 6.231, -4.405], [-6.294, 1.78, -4.406], [-3.777, 5.341, -4.406], [-1.259, 1.78, -4.406], [-6.294, 5.341, -4.406], [0.0, 6.231, -4.406], [-3.777, 1.78, -4.406], [-1.259, 5.341, -4.406], [-5.036, 2.671, -4.406], [0.0, 0.0, -3.147], [-1.259, 4.451, -3.147], [0.0, 3.561, -3.147], [-1.259, 0.89, -3.147], [-5.036, 0.0, -3.147], [-6.294, 4.451, -3.147], [-5.036, 3.561, -3.147], [-6.294, 0.89, -3.147], [-2.518, 0.0, -3.147], [-3.777, 4.451, -3.147], [-2.518, 3.561, -3.147], [-3.777, 0.89, -3.147], [-6.294, 1.78, -1.888], [0.0, 6.231, -1.888], [-6.294, 5.341, -1.888], [0.0, 2.67, -1.888], [-3.777, 1.78, -1.888], [-5.036, 6.231, -1.888], [-3.777, 5.341, -1.888], [-5.036, 2.67, -1.888], [-1.259, 1.78, -1.888], [-2.518, 6.231, -1.888], [-1.259, 5.341, -1.888], [-2.518, 2.67, -1.888], [-5.036, 3.561, -0.629], [-6.294, 0.89, -0.629], [-5.036, 0.0, -0.629], [-6.294, 4.451, -0.629], [-2.518, 3.561, -0.629], [-3.777, 0.89, -0.629], [-2.518, 0.0, -0.629], [-3.777, 4.451, -0.629], [0.0, 3.561, -0.629], [-1.259, 0.89, -0.629], [0.0, 0.0, -0.629], [-1.259, 4.451, -0.629], [-3.777, 5.341, 0.629], [-5.036, 2.67, 0.629], [-3.777, 1.78, 0.629], [-5.036, 6.231, 0.629], [-1.259, 5.341, 0.629], [-2.518, 2.67, 0.629], [-1.259, 1.78, 0.629], [-2.518, 6.231, 0.629], [-6.294, 5.341, 0.629], [-7.553, 2.67, 0.629], [-6.294, 1.78, 0.629], [-7.553, 6.231, 0.629], [-2.518, 0.0, 1.888], [-3.777, 4.451, 1.888], [-2.518, 3.561, 1.888], [-3.777, 0.89, 1.888], [0.0, 0.0, 1.888], [-1.259, 4.451, 1.888], [0.0, 3.561, 1.888], [-1.259, 0.89, 1.888], [-5.036, 0.0, 1.888], [-6.294, 4.451, 1.888], [-5.036, 3.561, 1.888], [-6.294, 0.89, 1.888], [-1.259, 1.78, 3.147], [-2.518, 6.231, 3.147], [-1.259, 5.341, 3.147], [-2.518, 2.67, 3.147], [-6.294, 1.78, 3.147], [-7.553, 6.231, 3.147], [-6.294, 5.341, 3.147], [-7.553, 2.67, 3.147], [-3.777, 1.78, 3.147], [-5.036, 6.231, 3.147], [-3.777, 5.341, 3.147], [-5.036, 2.67, 3.147], [-2.518, 3.561, 4.406], [-1.259, 0.89, 4.406], [-7.553, 7.12, 4.406], [-5.036, 3.56, 4.406], [-6.295, 0.89, 4.406], [-1.259, 4.451, 4.406], [-2.518, -0.001, 4.406], [-3.777, 4.451, 4.406], [-0.0, 3.56, 4.406], [-6.294, 4.451, 4.406], [-5.036, -0.0, 4.406], [-3.776, 0.89, 4.406], [-2.518, 2.67, 5.663], [-6.294, 1.78, 5.664], [-3.777, 5.341, 5.664], [-5.036, 6.231, 5.664], [-5.035, 2.669, 5.664], [-1.259, 1.78, 5.664], [-1.259, 5.342, 5.665], [-7.553, 6.23, 5.664], [-7.553, 2.67, 5.664], [-2.518, 6.231, 5.665], [-6.294, 5.341, 5.664], [-3.776, 1.78, 5.664], [-6.294, 0.877, 6.922], [-2.518, 3.572, 6.922], [-3.777, 4.438, 6.921], [-1.258, 0.878, 6.922], [-5.035, 0.013, 6.921], [-6.294, 4.438, 6.923], [-1.259, 4.437, 6.922], [0.0, 0.012, 6.922], [-5.035, 3.573, 6.922], [-3.777, 0.878, 6.922], [-7.553, 3.573, 6.922], [-2.517, 0.013, 6.923], [-5.036, 6.204, 8.12], [-1.259, 1.808, 8.12], [-2.517, 2.644, 8.121], [-3.777, 5.369, 8.118], [-6.295, 1.808, 8.12], [-6.294, 5.368, 8.121], [-3.775, 1.808, 8.121], [-2.518, 6.204, 8.121], [-7.554, 2.644, 8.12], [-5.035, 2.642, 8.12], [-1.259, 5.368, 8.12], [-7.553, 6.204, 8.121], [-5.036, 6.712, 9.363], [-1.264, 1.302, 9.364], [-2.513, 3.15, 9.366], [-3.779, 4.862, 9.361], [-1.259, 4.86, 9.363], [-6.296, 1.303, 9.365], [-5.035, 3.146, 9.366], [-6.298, 4.863, 9.368], [0.003, 3.15, 9.364], [-3.775, 1.303, 9.367], [0.003, 6.71, 9.365], [-2.516, 6.712, 9.367], [-2.061, 1.457, 12.682], [-5.096, 7.157, 12.676], [-3.572, 4.304, 12.674], [-6.61, 2.885, 12.685], [-0.561, 5.732, 12.687], [-4.332, 2.169, 12.822], [-2.817, 6.437, 12.825], [-5.851, 5.024, 12.826], [-1.316, 3.592, 12.83], [-7.361, 0.75, 12.83], [-3.6, 4.314, 14.934], [-5.07, 7.148, 14.934], [-2.105, 1.467, 14.936], [-6.565, 2.874, 14.936], [-0.559, 5.732, 14.939], [-4.335, 2.17, 14.871], [-2.819, 6.441, 14.872], [-5.851, 5.021, 14.872], [-1.313, 3.594, 14.872], [-7.359, 0.748, 14.871], [-2.822, 6.442, 17.102], [-1.309, 3.592, 17.105], [-7.359, 0.748, 17.105], [-5.85, 5.021, 17.1], [-4.336, 2.171, 17.102], [-6.606, 2.883, 17.144], [-5.092, 7.156, 17.145], [-3.577, 4.306, 17.145], [-2.065, 1.458, 17.145], [-0.559, 5.732, 17.145], [-3.58, 4.306, 19.353], [-2.064, 1.455, 19.356], [-0.556, 5.73, 19.354], [-6.606, 2.886, 19.355], [-5.094, 7.157, 19.353], [-7.356, 0.746, 19.313], [-5.847, 5.019, 19.312], [-4.337, 2.171, 19.311], [-2.825, 6.444, 19.312], [-1.312, 3.596, 19.313]]}}, {"contact_face": "(110)", "contact_strains_percent": [-2.7, -2.7], "area_angstrom2": 26.9, "formula": "C104F12Nb14", "electron_barrier_eV": 0.27, "hole_barrier_eV": 5.02, "interface_energy_J_per_m2": -2.41, "k_mesh": [6, 4, 1], "largest_force_eV_per_angstrom": 0.263, "relaxation_settled": true, "thickest_mixed_layer_angstrom": 0.0, "contact_atoms": 28, "contact_atoms_over_3.6_angstrom_from_the_semiconductors": 28, "structure_from_the_learned_potential": {"lattice_angstrom": [[2.518, 3.561, 0.0], [-5.035, 3.561, 0.0], [-2.253, -0.553, 35.53]], "species": ["C", "Nb", "C", "Nb", "Nb", "Nb", "C", "C", "C", "Nb", "F", "F", "F", "F", "F", "F", "C", "C", "C", "C", "C", "C", "C", "C", "C", "C", "C", "C", "C", "C", "C", "C", "C", "C", "C", "C", "C", "C", "C", "C", "C", "C", "C", "C", "C", "C", "C", "C", "C", "C", "C", "C", "C", "C", "C", "C", "C", "C", "C", "C", "C", "C", "C", "C", "C", "C", "C", "C", "C", "C", "C", "C", "C", "C", "C", "C", "C", "C", "C", "C", "C", "C", "C", "C", "C", "C", "C", "C", "C", "C", "C", "C", "C", "C", "C", "C", "C", "C", "C", "C", "C", "C", "C", "C", "C", "C", "F", "F", "F", "F", "F", "F", "Nb", "C", "C", "C", "Nb", "Nb", "Nb", "C", "C", "Nb", "Nb", "Nb", "C", "C", "Nb", "Nb", "C", "C"], "cartesian_positions_angstrom": [[0.288, 3.892, -14.688], [-3.488, 3.894, -14.754], [-2.235, 5.678, -14.672], [-0.97, 2.114, -14.562], [-1.03, 4.825, -13.182], [1.605, 2.959, -13.175], [-2.217, 2.991, -12.98], [0.269, 1.232, -12.976], [-2.229, 5.664, -11.676], [-3.484, 3.891, -11.658], [-2.496, 3.14, -9.465], [0.015, 3.132, -9.419], [-3.822, 4.939, -9.395], [-2.546, 6.635, -9.356], [-1.221, 4.982, -9.33], [-1.247, 1.418, -9.324], [-2.521, 3.587, -8.141], [-0.002, 3.583, -8.129], [-1.26, 4.417, -8.105], [-3.785, 4.412, -8.12], [1.252, 4.426, -8.091], [-0.012, 0.028, -8.098], [-2.52, 2.649, -6.925], [-0.005, 2.652, -6.926], [-2.52, 6.21, -6.912], [-1.264, 1.791, -6.91], [-1.26, 5.344, -6.912], [-3.781, 5.353, -6.923], [-2.516, 3.559, -5.662], [2.519, 3.556, -5.657], [-0.001, 3.556, -5.659], [-1.257, 4.449, -5.655], [-3.773, 4.445, -5.662], [1.257, 4.447, -5.653], [-2.519, 2.67, -4.401], [-1.258, 5.34, -4.401], [1.26, 1.776, -4.404], [-2.518, 6.23, -4.4], [0.002, 2.666, -4.403], [-1.26, 1.78, -4.402], [-2.518, 3.561, -3.147], [-1.259, 4.451, -3.147], [-2.518, 7.121, -3.147], [-3.777, 4.451, -3.147], [-0.0, 3.561, -3.147], [-1.259, 0.89, -3.147], [-1.259, 5.341, -1.888], [-2.518, 2.67, -1.888], [-3.777, 5.341, -1.888], [-2.518, 6.231, -1.888], [-1.259, 1.78, -1.888], [-0.0, 2.67, -1.888], [-2.518, 3.561, -0.629], [-1.259, 4.451, -0.629], [-2.518, 7.121, -0.629], [-3.777, 4.451, -0.629], [-0.0, 3.561, -0.629], [1.259, 4.451, -0.629], [-1.259, 5.341, 0.629], [-2.518, 2.67, 0.629], [-3.777, 5.341, 0.629], [-2.518, 6.231, 0.629], [-1.259, 1.78, 0.629], [0.0, 2.67, 0.629], [-2.518, 3.561, 1.888], [-1.259, 4.451, 1.888], [-2.518, 7.121, 1.888], [-3.777, 4.451, 1.888], [-0.0, 3.561, 1.888], [1.259, 4.451, 1.888], [-1.259, 5.341, 3.147], [-2.518, 2.67, 3.147], [-3.777, 5.341, 3.147], [-2.518, 6.231, 3.147], [-1.259, 1.78, 3.147], [-0.0, 2.67, 3.147], [-0.004, 3.556, 4.397], [-3.781, 4.447, 4.405], [-1.26, 4.45, 4.401], [1.254, 4.45, 4.404], [-0.005, -0.004, 4.404], [-2.52, 3.559, 4.405], [-0.002, 2.672, 5.66], [-1.262, 5.344, 5.662], [-3.779, 5.34, 5.665], [-1.266, 1.781, 5.664], [-2.525, 6.229, 5.655], [-2.52, 2.675, 5.663], [-0.002, 3.558, 6.914], [-2.527, 7.121, 6.904], [-1.266, 0.889, 6.921], [-2.519, 3.567, 6.921], [-1.256, 4.451, 6.923], [-3.782, 4.445, 6.926], [-2.519, 6.221, 8.151], [-0.001, 2.661, 8.168], [-1.262, 1.797, 8.19], [-2.518, 2.661, 8.182], [-1.261, 5.361, 8.182], [1.256, 1.802, 8.192], [-0.006, 0.024, 9.337], [-0.002, 3.579, 9.354], [1.256, 4.417, 9.388], [-1.249, 4.423, 9.38], [-2.506, 3.594, 9.383], [-3.775, 4.405, 9.396], [-2.537, 6.52, 10.537], [-0.012, 2.988, 10.569], [-2.475, 3.043, 10.639], [-1.206, 4.886, 10.664], [-1.263, 1.27, 10.695], [-3.809, 4.83, 10.738], [-3.214, 4.222, 12.963], [-1.956, 6.006, 12.97], [0.54, 1.57, 14.268], [-1.948, 3.327, 14.292], [1.874, 3.301, 14.462], [-0.765, 5.164, 14.492], [-0.7, 2.449, 15.86], [-1.969, 6.015, 15.973], [0.554, 4.23, 15.988], [-3.228, 4.236, 16.054], [1.801, 3.351, 17.599], [-0.7, 5.121, 17.648], [-1.956, 3.334, 17.59], [0.544, 1.567, 17.599], [-0.716, 2.46, 19.184], [-3.214, 4.228, 19.235], [-1.956, 6.005, 19.239], [0.543, 4.237, 19.238]]}, "structure_relaxed_in_r2scan": {"lattice_angstrom": [[2.518, 3.561, 0.0], [-5.035, 3.561, 0.0], [-2.333, -0.709, 36.892]], "species": ["C", "Nb", "C", "Nb", "Nb", "Nb", "C", "C", "C", "Nb", "F", "F", "F", "F", "F", "F", "C", "C", "C", "C", "C", "C", "C", "C", "C", "C", "C", "C", "C", "C", "C", "C", "C", "C", "C", "C", "C", "C", "C", "C", "C", "C", "C", "C", "C", "C", "C", "C", "C", "C", "C", "C", "C", "C", "C", "C", "C", "C", "C", "C", "C", "C", "C", "C", "C", "C", "C", "C", "C", "C", "C", "C", "C", "C", "C", "C", "C", "C", "C", "C", "C", "C", "C", "C", "C", "C", "C", "C", "C", "C", "C", "C", "C", "C", "C", "C", "C", "C", "C", "C", "C", "C", "C", "C", "C", "C", "F", "F", "F", "F", "F", "F", "Nb", "C", "C", "C", "Nb", "Nb", "Nb", "C", "C", "Nb", "Nb", "Nb", "C", "C", "Nb", "Nb", "C", "C"], "cartesian_positions_angstrom": [[0.369, 3.998, -15.425], [-3.415, 4.003, -15.516], [-2.166, 5.79, -15.406], [-0.901, 2.225, -15.337], [-0.95, 4.931, -13.905], [1.668, 3.079, -13.904], [-2.139, 3.101, -13.749], [0.356, 1.336, -13.756], [-2.159, 5.786, -12.265], [-3.408, 3.999, -12.461], [-2.516, 3.07, -9.363], [-0.002, 3.061, -9.349], [-3.781, 4.902, -9.388], [-2.528, 6.616, -9.343], [-1.251, 4.915, -9.37], [-1.254, 1.349, -9.373], [-2.517, 3.587, -8.119], [-0.001, 3.585, -8.114], [-1.258, 4.422, -8.121], [-3.778, 4.419, -8.125], [1.258, 4.421, -8.121], [-0.002, 0.024, -8.112], [-2.518, 2.658, -6.921], [-0.001, 2.658, -6.919], [-2.518, 6.219, -6.917], [-1.259, 1.793, -6.923], [-1.259, 5.354, -6.922], [-3.777, 5.354, -6.926], [-2.518, 3.561, -5.662], [2.518, 3.561, -5.662], [0.0, 3.561, -5.662], [-1.26, 4.45, -5.664], [-3.777, 4.45, -5.665], [1.259, 4.45, -5.663], [-2.519, 2.67, -4.405], [-1.26, 5.34, -4.406], [1.259, 1.78, -4.406], [-2.518, 6.232, -4.405], [0.0, 2.671, -4.405], [-1.258, 1.781, -4.406], [-2.518, 3.561, -3.147], [-1.259, 4.451, -3.147], [-2.518, 7.121, -3.147], [-3.777, 4.451, -3.147], [0.0, 3.561, -3.147], [-1.259, 0.89, -3.147], [-1.259, 5.341, -1.888], [-2.518, 2.67, -1.888], [-3.777, 5.341, -1.888], [-2.518, 6.231, -1.888], [-1.259, 1.78, -1.888], [0.0, 2.67, -1.888], [-2.518, 3.561, -0.629], [-1.259, 4.451, -0.629], [-2.518, 7.121, -0.629], [-3.777, 4.451, -0.629], [0.0, 3.561, -0.629], [1.259, 4.451, -0.629], [-1.259, 5.341, 0.629], [-2.518, 2.67, 0.629], [-3.777, 5.341, 0.629], [-2.518, 6.231, 0.629], [-1.259, 1.78, 0.629], [0.0, 2.67, 0.629], [-2.518, 3.561, 1.888], [-1.259, 4.451, 1.888], [-2.518, 7.121, 1.888], [-3.777, 4.451, 1.888], [0.0, 3.561, 1.888], [1.259, 4.451, 1.888], [-1.259, 5.341, 3.147], [-2.518, 2.67, 3.147], [-3.777, 5.341, 3.147], [-2.518, 6.231, 3.147], [-1.259, 1.78, 3.147], [0.0, 2.67, 3.147], [-0.0, 3.561, 4.404], [-3.777, 4.451, 4.406], [-1.259, 4.452, 4.405], [1.259, 4.45, 4.404], [0.001, -0.001, 4.405], [-2.518, 3.561, 4.405], [0.001, 2.671, 5.662], [-1.259, 5.341, 5.664], [-3.776, 5.341, 5.665], [-1.258, 1.781, 5.662], [-2.518, 6.232, 5.663], [-2.518, 2.67, 5.663], [0.001, 3.561, 6.919], [-2.518, 7.122, 6.919], [-1.259, 0.891, 6.92], [-2.518, 3.561, 6.921], [-1.259, 4.45, 6.922], [-3.776, 4.45, 6.924], [-2.517, 6.22, 8.173], [-0.001, 2.66, 8.177], [-1.259, 1.794, 8.18], [-2.517, 2.658, 8.178], [-1.258, 5.355, 8.179], [1.259, 1.795, 8.185], [-0.001, 0.026, 9.367], [0.001, 3.585, 9.373], [1.259, 4.422, 9.376], [-1.257, 4.424, 9.377], [-2.516, 3.589, 9.376], [-3.778, 4.419, 9.386], [-2.524, 6.617, 10.598], [0.008, 3.056, 10.606], [-2.512, 3.068, 10.618], [-1.249, 4.927, 10.623], [-1.254, 1.35, 10.628], [-3.798, 4.9, 10.653], [-3.238, 4.188, 13.642], [-1.97, 5.962, 13.452], [0.529, 1.526, 14.93], [-1.967, 3.29, 14.936], [1.857, 3.257, 15.087], [-0.762, 5.108, 15.084], [-0.71, 2.402, 16.518], [-1.963, 5.958, 16.587], [0.538, 4.189, 16.606], [-3.232, 4.185, 16.697], [1.81, 3.29, 18.2], [-0.716, 5.076, 18.245], [-1.961, 3.286, 18.249], [0.531, 1.524, 18.233], [-0.71, 2.401, 19.826], [-3.235, 4.188, 19.872], [-1.957, 5.954, 19.839], [0.535, 4.192, 19.822]]}}], "notes_on_the_results": {"notes": ["in each cell the relaxation counts as settled only because its last two steps gained under 0.03 eV, so its energy could fall further", "at electron barriers under 0.36 eV the Fermi level is inside r²SCAN's own conduction band, whose electrons may hold the barrier up"]}, "run_times": ["structure search with the learned potential PET-MAD, 2 runs (130 to 264 atoms): 619 to 1,129 s each on 16 vCPUs (Intel Xeon).", "r²SCAN relaxation in our DFT code, 2 runs (130 to 264 atoms): 271 to 567 s each on 16 vCPUs (AMD EPYC).", "r²SCAN relaxation of a contact's cell in our DFT code, 2 runs (130 to 264 atoms): 268 to 300 s each on 16 vCPUs (AMD EPYC).", "r²SCAN single point of a contact's cell in our DFT code (264 atoms): 85 s on 32 vCPUs (AMD EPYC).", "r²SCAN single point of the bulk semiconductor in our DFT code (2 atoms): 3 s on 16 vCPUs (AMD EPYC).", "r²SCAN single points of the bulk references in our DFT code, 4 runs (1 to 2 atoms): 5 to 6 s each on 8 vCPUs (AMD EPYC, Intel Xeon).", "r²SCAN single point of a contact's cell in our DFT code (130 atoms): 105 s on 16 vCPUs (AMD EPYC)."]}